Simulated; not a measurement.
{"formula": "Cs2Mg2SbAs", "space_group": "P4mm", "property": "refractive index and optical absorption", "method": {"name": "r²SCAN+rVV10 by independent particles, moved to HSE06's gap, without excitons, local fields, phonons or spin–orbit coupling", "program": "dft", "known_error": "In our tests on 54 crystals with direct gaps over 1.2 eV, it missed the refractive index measured below the gap by 3% on average, while Abbe numbers were about a quarter too high, and absorption near the edge was often only half the measured."}, "notes": ["If p, d or f levels of Sb form a band edge, spin–orbit coupling mixes them, which can brighten a weak or forbidden transition, though not one that parity forbids, and can shrink the spread between polarisations.", "The onsets share the error of HSE06's gap. In our tests on 150 semiconductors to which it gave 1 to 4 eV, HSE06 missed the measured gap by 0.3 eV on average, and was up to about 1 eV too narrow in ionic ones.", "The remaining notes are on the crystal's structure and ground state.", "The gap in r²SCAN+rVV10 is typically 20 to 30% too narrow, by our tests.", "With spin–orbit coupling a gap in r²SCAN+rVV10 is usually too narrow, so it needn't be nearer the real one than the gap without."], "caution": "Some of these results are doubtful; see the notes after them.", "values": {"refractive_index_at_long_wavelengths": 2.64, "electronic_permittivity": 6.98, "refractive_index_at_589_nm": 3.05, "refractive_index_at_589_nm_by_polarisation": {"across c": 3.1, "along c": 2.94}, "birefringence_at_long_wavelengths": 0.073, "birefringence_at_589_nm": 0.159, "abbe_number": null, "onset_of_direct_absorption_at_1_per_μm_eV": 1.89, "onset_above_band_gap_eV": 0.36, "onset_of_direct_absorption_at_10_per_μm_eV": 2.73, "direct_absorption_at_589_nm_per_μm": 1.9, "efficiency_of_an_ideal_solar_cell_0.5_μm_thick_by_direct_absorption_percent": 20.3}, "structure": {"cell": {"a": 4.759, "c": 8.705}, "sites": [["Cs", "1a", 0, 0, 0], ["Cs", "1b", 0.5, 0.5, 0.2771], ["Mg", "2c", 0.5, 0, 0.6542], ["Sb", "1a", 0, 0, 0.4672], ["As", "1b", 0.5, 0.5, 0.8163]], "relaxed_in": "r²SCAN+rVV10", "starting_structure": "a calculated one from the Open Quantum Materials Database"}, "ground_state": {"method": "r²SCAN+rVV10", "program": "dft", "energy_above_hull_meV_per_atom": 15, "magnetic_order": "none"}, "notes_on_the_results": {"notes": ["Every transition is moved up by 0.28 eV, which makes the least direct gap 1.61 eV, as in HSE06. The band gap in HSE06 is 1.53 eV, and without phonons nothing is absorbed between the two.", "The transition across r²SCAN+rVV10's least direct gap, at Γ, is weak: its Kane energy 2|p|²/m is 0.12 eV, as a mean over polarisations (0.17 across c and 0.00 along c). That is summed over the 2 transitions within about 0.03 eV of the lowest. The first transition at that point whose mean Kane energy is 1 eV or more lies 0.40 eV higher.", "Some polarisation reaches 1 per μm at 1.83 eV, and at 2.55 eV all of them do, a spread of 0.72 eV. By axis, it is first reached at 1.83 eV across c and 2.55 eV along c.", "Up to 9 eV, the mean ε₂, smoothed by 0.1 eV, has a peak of 16 at 4.3 eV.", "Light of 589 nm lies above the direct gap, so the index there is the real part of a complex one, which we haven't tested and which can change fast with the wavelength. The mean index rises by 0.3867 from 656 to 486 nm, for an Abbe number of 5.3, which doesn't count, since the crystal absorbs at or near those wavelengths.", "Sunlight (AM1.5G) offers 27.9 mA/cm² above the band gap of 1.53 eV, of which a film 500 nm thick on a mirror, with no reflection at its front, absorbs 18.0 by direct transitions. With only the radiative loss of a perfect absorber with that gap, a film's efficiency would be 20.3%.", "Spin–orbit coupling, which is left out, narrows the least direct gap by 0.17 eV, and may move the onsets by as much. The absorption at 589 nm could then be much stronger."]}, "run_times": {"this_property": ["HSE06 single point (6 atoms, 72 k-points): 9 s on 16 vCPUs (Intel Xeon).", "r²SCAN+rVV10 single point with independent-particle optics (6 atoms, 100 k-points, 50-point k-mesh for the optics, 69 bands, k·p interpolation between the k-points): 45 s on 4 vCPUs (Intel Xeon).", "r²SCAN+rVV10 single point with independent-particle optics (6 atoms, 100 k-points, 1 k-point for the optics, 11 empty bands): 26 s on 4 vCPUs (Intel Xeon).", "Together these used 7.1 vCPU-minutes."]}}